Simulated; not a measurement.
{"formula": "Rh3PdGa2", "space_group": "Pmc2_1", "property": "Bader charges", "method": {"name": "r²SCAN, with Bader's analysis of the density", "program": "our DFT code", "known_error": "In our tests on over 100 crystals, our DFT code's and VASP's mean charges of an element differed by 0.01 e in the median, and by about 0.3 e at most, in perchlorates, where our DFT code's match a calculation with all the electrons."}, "notes": ["Sites are numbered by element in the order of the structure's list, and are given only where an element's atoms differ by 0.05 e or more.", "A Bader charge is not an oxidation state: in a salt it's usually smaller, and in an alloy it also counts how the atoms share the space.", "Our own script averages the atoms' charges, and gives any maximum of the density on a bond between two like atoms of a non-metal or metalloid to those atoms.", "Electrons between the atoms, as in an electride, count as an atom's unless the density has a maximum there."], "values": {"mean_charges_e": {"Rh": -0.35, "Pd": -0.29, "Ga": 0.67}, "charges_of_unlike_sites_e": {"Rh1": -0.28, "Rh2": -0.38, "Rh3": -0.39}, "mean_basin_volumes_Å3": {"Rh": 15.6, "Pd": 15.2, "Ga": 10.8}}, "structure": {"cell": {"a": 4.125, "b": 7.654, "c": 5.293}, "sites": [["Rh", "2a", 0, 0.0286, 0], ["Rh", "2a", 0, 0.3183, 0.3558], ["Rh", "2b", 0.5, 0.18, 0.7046], ["Pd", "2b", 0.5, 0.4687, 0.0643], ["Ga", "2a", 0, 0.3456, 0.8356], ["Ga", "2b", 0.5, 0.1472, 0.2278]], "relaxed_in": "r²SCAN", "starting_structure": "a calculated one from the Alexandria database"}, "ground_state": {"method": "r²SCAN", "program": "our DFT code", "energy_above_hull_meV_per_atom": 10, "magnetic_order": "none"}, "run_times": {"this_property": ["Our DFT code, r²SCAN single point with Bader charges (12 atoms, 504 k-points): 78 s on 4 vCPUs (AMD EPYC)."]}}